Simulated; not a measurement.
{"formula": "MgAu2Ga", "space_group": "P6_3/mmc", "property": "surface energy and work function", "of": {"face": "(0 0 0 1)", "termination": "half a plane of Mg, with Au at 1.39 Å beneath it as cut"}, "method": {"name": "r²SCAN on a slab", "program": "dft", "known_error": "In our r²SCAN tests, work functions were 0.2 eV too low on average and up to 0.7 (37 faces of 16 crystals), and five elements' mean surface energies within 21% of measurement; compounds' are untested."}, "notes": ["The surface stress is rough: in our test on one face of a metal, it went from 0.8 to 1.9 N/m with the mesh and the thickness.", "The cut leaves half of one plane on each side, and a face that ends in a whole plane can have very different values.", "The cut breaks 24.0 Mg–Au (2.89 to 2.95 Å), 18.0 Mg–Ga (3.34 Å) and 6.0 Au–Au (2.78 Å) bonds per nm², for the two new faces together.", "The slab is bare and stoichiometric. A learned potential (PET-OMat) chose its cut and starting positions, from which r²SCAN relaxed it. A reconstruction may have been missed, and no other thickness was tried.", "The values leave out spin–orbit coupling."], "caution": "Some of these results are doubtful; see the notes after them.", "values": {"surface_energy_J_per_m2": 1.13, "work_function_eV": 3.56, "tensile_surface_stress_averaged_over_directions_N_per_m": 0.5, "outer_atoms_move_out_from_slab_middle_A": {"Mg": -0.27}}, "structure": {"cell": {"a": 4.387, "c": 8.682}, "sites": [["Mg", "2c", "1/3", "2/3", 0.25], ["Au", "4f", "1/3", "2/3", 0.5897], ["Ga", "2a", 0, 0, 0]], "relaxed_in": "r²SCAN", "starting_structure": "a measured one from the Crystallography Open Database", "slab": {"atoms": 32, "thickness_A": 17.4, "surface_cell": {"a": 4.39, "b": 7.6, "gamma": 90.0}}}, "ground_state": {"method": "r²SCAN", "program": "dft", "energy_above_hull_meV_per_atom": 0, "magnetic_order": "none"}, "notes_on_the_results": {"notes": ["Relaxing moves Ga atoms by up to 1.3 Å, so the values are of a face that has rearranged, and may no longer end as it was cut.", "Another cut of this face gives 1.02 J/m², as the mean of its two sides.", "Another cut of this face gives 1.11 J/m², as the mean of its two sides."]}, "run_times": {"this_property": ["The learned potential PET-OMat, first guess at the structure, which DFT may not use (8 atoms): 7 s on 4 vCPUs (AMD EPYC).", "The learned potential PET-OMat, screening and relaxations of candidate slabs, 3 runs (at most 112 atoms): from 49 s (1 face) to 8.3 min (13 faces) on 16 vCPUs, summing to 10 min.", "r²SCAN relaxation in a fixed cell, 7 runs (cell with vacuum): from 24 s (16 atoms, 81 k-points, 6 steps) to 2.0 min (32 atoms, 45 k-points, 6 steps) on 16 vCPUs (AMD EPYC), summing to 8.5 min.", "r²SCAN single point, 8 runs: from 14 s (16 atoms, 169 k-points, cell with vacuum) to 2.0 min (32 atoms, 104 k-points, cell with vacuum) on 16 vCPUs (AMD EPYC), summing to 8.4 min.", "r²SCAN single point, 3 runs (8 atoms): from 25 s (1,352 k-points) to 2.2 min (1,495 k-points) on 4 vCPUs (AMD EPYC), summing to 4.0 min.", "Together these used 7.4 vCPU-hours.", "These runs were for 7 cuts of its faces together."]}}